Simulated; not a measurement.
{"formula": "Na3CrPu2Se6", "space_group": "C2/m", "property": "relaxed structure and formation energy", "method": {"name": "r²SCAN", "program": "dft", "known_error": "On compounds of Pa to Cm in our tests, with or without rVV10, it missed over 50 measured formation enthalpies by 0.07 to 0.08 eV per atom and 147 volumes by 2.2% on average."}, "notes": ["A learned potential took the relaxation's first steps, and DFT finished it. No distortion of lower symmetry was looked for, except any that an order of spins or orbitals brings, so the crystal may be unstable against one.", "The values with spin–orbit coupling rest on a further run, with no atom moved and the spins started along c. All the others leave it out. With Pa to Cm we haven't tested the coupling's effect on the formation energy against measurement, and it can differ much between functionals and between programs.", "The hull is built from a list of measured and predicted phases of these elements, in the same method. Most of those were relaxed by a learned potential and then loosely by DFT, which in a few left the potential's cell as it was.", "In our tests the cohesive energies of 22 transition metals missed by 0.4 eV per atom on average, and a compound carries its elements' errors in proportion.", "In our tests the cohesive energies of Th to Cm missed by up to 1 eV per atom.", "The density takes Pu's mass number as 244.", "A label such as Na1 counts that element's sites, in the structure's order.", "Our list of phases has no other structure of this formula, so none was compared.", "A partly filled 5f shell has several states in r²SCAN, and a calculation can end in one that is up to 0.1 eV per atom above the lowest, with another gap and another ranking of the magnetic orders.", "The moments on plutonium are the spins alone, without the orbital moment, which opposes the spin and is usually as large or larger. The real moments on plutonium, and their order, may be quite different, or they may vanish. With five 5f electrons plutonium's real moment is about 1 μB at most, and with six it is zero, so a larger spin here doesn't mean a larger real moment.", "Plutonium has no stable isotope, so this crystal is radioactive.", "Its two gaps alone don't show whether spin–orbit coupling has inverted the bands.", "r²SCAN can choose the wrong magnetic order, or give one to a crystal that really has none."], "caution": "Some of these results are doubtful; see the notes after them.", "values": {"formation_energy_eV_per_atom": -1.524, "energy_above_hull_meV_per_atom": 44, "cohesive_energy_eV_per_atom": 3.89, "band_gap_eV": 0.31, "gap_is_direct": false, "least_direct_gap_eV": 0.36, "density_g_per_cm3": 5.99, "volume_Å3_per_atom": 25.01, "magnetic_order": "ferromagnetic", "kind_of_order_is_decided_in_this_method": false, "net_moment_μB_per_formula_unit": 13.0, "formation_energy_with_spin_orbit_eV_per_atom": -1.51, "band_gap_with_spin_orbit_eV": 0.23, "dimensions_of_bonding": 3, "is_polar": false, "nearest_neighbours_Å": {"Cr–Se": 2.63, "Pu–Se": 2.9, "Na–Se": 2.95}, "neighbours": {"Na1": "6 Se (4 at 2.95 and 2 at 3.24 Å) [NaSe₆ octahedron, angles 79 to 101°]", "Na2": "6 Se (2 at 2.97, 2 at 2.98 and 2 at 3.17 Å) [NaSe₆ octahedron, angles 78 to 97°]", "Cr": "6 Se (2 at 2.63 and 4 at 2.66 Å) [CrSe₆ octahedron]", "Pu": "6 Se (4 at 2.90 and 2 at 2.93 Å) [PuSe₆ octahedron, angles 80 to 95°]", "Se1": "1 Cr at 2.63 Å, 2 Pu at 2.90 Å and 3 Na (2 at 2.98 and 1 at 3.24 Å)", "Se2": "1 Cr at 2.66 Å, 2 Pu at 2.90 and 2.93 Å and 3 Na (1 at 2.95, 1 at 2.97 and 1 at 3.17 Å)"}, "lowest_mixture_of_other_formulas": [{"formula": "NaPuSe2", "space_group": "R-3m", "share_of_atoms": 0.667, "formation_energy_eV_per_atom": -1.799, "structure_is_by_analogy": true}, {"formula": "NaCrSe2", "space_group": "R-3m", "share_of_atoms": 0.333, "formation_energy_eV_per_atom": -1.105, "structure_is_from": "the Materials Project"}], "energy_above_that_mixture_meV_per_atom": 44}, "structure": {"cell": {"a": 7.141, "b": 12.231, "c": 7.276, "beta": 109.18}, "sites": [["Na", "2a", 0, 0, 0], ["Na", "4g", 0, 0.3327, 0], ["Cr", "2d", 0, 0.5, 0.5], ["Pu", "4h", 0, 0.1674, 0.5], ["Se", "4i", 0.2703, 0, 0.7182], ["Se", "8j", 0.2275, 0.3473, 0.7255]], "relaxed_in": "r²SCAN", "before_relaxation": {"source": "a calculated one from the Alexandria database", "space_group": "C2/m", "cell": {"a": 7.023, "b": 12.173, "c": 7.353, "beta": 108.66}, "sites": [["Na", "2a", 0, 0, 0], ["Na", "4g", 0, 0.3313, 0], ["Cr", "2d", 0, 0.5, 0.5], ["Pu", "4h", 0, 0.1666, 0.5], ["Se", "4i", 0.2628, 0, 0.7206], ["Se", "8j", 0.2304, 0.3439, 0.7226]]}}, "notes_on_the_results": {"notes": ["Through its 6 Se, each Na shares edges with 6 Na, 2 Cr and 4 Pu, and corners with 2 Cr and 4 Pu. Through its 6 Se, Cr shares edges with 6 Na and 6 Pu, and corners with 6 Na. Through its 6 Se, Pu shares edges with 6 Na, 3 Cr and 3 Pu, and corners with 6 Na.", "The formation energy is relative to bcc Na, antiferromagnetic bcc Cr, distorted δ-Pu (not its usual form, antiferromagnetic in r²SCAN, unlike the real metal) and trigonal Se.", "The magnetic order is undecided, since the lowest states are too close to rank with confidence.", "The gap depends on the order: in r²SCAN and on the same k-points, another state, with opposed spins and no net moment, has a gap that is 0.09 eV wider.", "The band gap is indirect, from Γ to a point near k = (0.69, 0, −0.22). Both edges of the gap belong to the majority spin. The least direct gap within one spin lies at Γ. r²SCAN puts the filled 5f levels of plutonium too high and the empty ones too low, so the real gap may be much wider than r²SCAN's. Here k is in the reciprocal axes of the conventional cell."]}, "run_times": {"relaxation_and_ground_state": ["The learned potential PET-OMat, first guess at the structure, which DFT may not use (12 atoms): 10 s on 4 vCPUs (AMD EPYC).", "r²SCAN single point, 4 runs (12 atoms, spin-polarised): from 2.4 min (4×4×4 k-mesh, light settings) to 5.0 min (36 k-points) on 4 vCPUs (Intel Xeon), summing to 14 min.", "r²SCAN single point, 18 runs (spin-polarised): from 29 s (24 atoms, 32 k-points, light settings) to 14 min (24 atoms, 96 k-points) on 16 vCPUs, summing to 78 min.", "r²SCAN single point (48 atoms, 32 k-points, spin-polarised): 17 min on 32 vCPUs (AMD EPYC).", "r²SCAN relaxation, 5 runs (spin-polarised): from 2.9 min to 8.6 min (both of those: 24 atoms, 30 k-points, 4 steps) on 16 vCPUs, summing to 27 min.", "r²SCAN relaxation (48 atoms, 16 k-points, spin-polarised, 5 steps): 31 min on 32 vCPUs (AMD EPYC).", "r²SCAN single point with band energies, 3 runs (12 atoms, 192 k-points, spin-polarised): from 2.9 min (bands at 17 k-points) to 11 min (bands at 151 k-points) on 16 vCPUs, summing to 21 min.", "r²SCAN single point with band energies (12 atoms, 36 k-points, bands at 16 k-points, spin-polarised): 2.6 min on 4 vCPUs (Intel Xeon).", "r²SCAN+SOC single point with band energies, 2 runs (12 atoms, 36 k-points): 4.0 min (bands at 16 k-points) and 15 min (with a search for the band edges over many further k-points) on 16 vCPUs (Intel Xeon).", "Together these used 65 vCPU-hours."]}}